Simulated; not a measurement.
{"formula": "Zr2MnZn", "space_group": "P4/mmm", "property": "Bader charges", "method": {"name": "r²SCAN, with Bader's analysis of the density", "program": "our DFT code", "known_error": "In our tests on over 100 crystals, our DFT code's and VASP's mean charges of an element differed by 0.01 e in the median, and by about 0.3 e at most, in perchlorates, where our DFT code's match a calculation with all the electrons."}, "notes": ["A Bader charge is not an oxidation state: in a salt it's usually smaller, and in an alloy it also counts how the atoms share the space.", "Our own script averages the atoms' charges, and gives any maximum of the density on a bond between two like atoms of a non-metal or metalloid to those atoms.", "Electrons between the atoms, as in an electride, count as an atom's unless the density has a maximum there.", "The remaining notes are on the crystal's structure and ground state.", "r²SCAN can give a metal moments that are too large, or that the real one lacks, and can choose the wrong order."], "values": {"mean_charges_e": {"Zr": 1.06, "Mn": -1.01, "Zn": -1.11}, "mean_basin_volumes_Å3": {"Zr": 17.0, "Mn": 20.6, "Zn": 20.2}}, "structure": {"cell": {"a": 4.797, "c": 3.248}, "sites": [["Zr", "2e", 0, 0.5, 0.5], ["Mn", "1a", 0, 0, 0], ["Zn", "1c", 0.5, 0.5, 0]], "relaxed_in": "r²SCAN", "starting_structure": "a calculated one from the Alexandria database"}, "ground_state": {"method": "r²SCAN", "program": "our DFT code", "energy_above_hull_meV_per_atom": 94, "magnetic_order": "ferromagnetic"}, "run_times": {"this_property": ["Our DFT code, r²SCAN single point with Bader charges (4 atoms, 2,816 k-points, spin-polarised): 76 s on 4 vCPUs (Intel Xeon)."]}}